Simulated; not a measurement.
{"formula": "CaTaO2N", "space_group": "Pmc2_1", "property": "the band gap in LAK, TASK, mTASK or HLE17, semilocal stand-ins for a hybrid", "method": {"name": "a meta-GGA made for gaps, starting from the crystal as relaxed in r²SCAN", "program": "VASP 6.6.1", "settings": {"functional": "HLE17"}, "run_in": "HLE17", "in_general": "Each meta-GGA is self-consistent on the ground state's structure and magnetic order, without spin–orbit coupling. Against measured gaps, our mean signed errors for s–p semiconductors and for insulators over 4.5 eV were: TASK +0.1 and −0.5 eV, mTASK +0.4 and +0.5, LAK −0.2 and −2.4, HLE17 −0.3 and −1.7, and r²SCAN −0.6 and −2.5. All were low for oxides with empty d shells, and TASK averaged −0.7 in oxides and fluorides. VASP gives the levels, and our own scripts find the band edges. Any check in GPAW calls Libxc through a wrapper of our own for LAK and HLE17, and makes some of its PAW files afresh.", "caveats": ["HLE17's authors scaled its exchange and correlation empirically, partly to match semiconductors' measured band gaps, and this crystal may have been among those used.", "The real crystal has O and N mixed. This is an ordered model of it."]}, "values": {"band_gap_in_HLE17_in_eV": 1.74, "excess_of_the_least_direct_gap_over_the_band_gap_in_HLE17_in_eV": 0.04}, "structure": {"cell": {"a": 7.788, "b": 5.559, "c": 5.667}, "sites": [["Ca", "2a", 0, 0.2352, 0], ["Ca", "2b", 0.5, 0.2565, 0.0825], ["Ta", "4c", 0.2543, 0.2645, 0.5469], ["O", "2a", 0, 0.329, 0.5475], ["O", "2b", 0.5, 0.1531, 0.5026], ["O", "4c", 0.2034, 0.0378, 0.2348], ["N", "4c", 0.2953, 0.4643, 0.8154]], "relaxed_in": "r²SCAN", "starting_structure": "a calculated one from the Materials Project"}, "notes_on_the_results": {"notes": ["Band gap in HLE17, by VASP, on the structure that r²SCAN gave: 1.74 eV, indirect, from the zone-boundary point k = (0.5, 0, 0) to Γ. The least direct gap is 1.78 eV, at Γ. Here k is in the reciprocal axes of the conventional cell.", "Band gap in r²SCAN itself, by our DFT code in the ground state: 2.01 eV, indirect, from the zone-boundary point k = (0.5, 0, 0) to Γ."]}, "run_times": {"this_calculation": ["VASP, HLE17 ground state and band-edge search (20 atoms, 36 k-points): 8.3 min on 16 vCPUs (Intel Xeon)."]}}